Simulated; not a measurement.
{"formula": "Li4MnIrO6", "space_group": "C2", "property": "a calculation that gave no result", "of": {"calculation": "magnetocrystalline anisotropy", "settings": {"functional": "r2SCAN", "self-consistent": false}}, "method": {"name": "magnetocrystalline anisotropy, for the crystal as relaxed in r²SCAN+U (U = 1.7 eV on Mn)", "program": "dft"}, "notes": ["The remaining notes are on the crystal's structure and ground state.", "The ground state's two gaps alone don't show whether spin–orbit coupling has inverted the bands.", "The magnetic orders were compared without spin–orbit coupling, which is strong on Ir, and can change which is lowest.", "r²SCAN+U can choose the wrong magnetic order, or give one to a crystal that really has none."], "caution": "The crystal's structure or ground state is in some doubt; see the notes after the results.", "structure": {"cell": {"a": 5.086, "b": 8.679, "c": 5.051, "beta": 110.23}, "sites": [["Li", "2a", 0, 0, 0], ["Li", "2a", 0, 0.3205, 0], ["Li", "2a", 0, 0.6571, 0], ["Li", "2b", 0, 0.1531, 0.5], ["Mn", "2b", 0, 0.8256, 0.5], ["Ir", "2b", 0, 0.4876, 0.5], ["O", "4c", 0.2281, 0.663, 0.7294], ["O", "4c", 0.2371, 0.8317, 0.2735], ["O", "4c", 0.2388, 0.9785, 0.7326]], "relaxed_in": "r²SCAN+U (U = 1.7 eV on Mn)", "starting_structure": "a calculated one from the Open Quantum Materials Database"}, "ground_state": {"method": "r²SCAN+U", "program": "dft", "energy_above_hull_meV_per_atom": 21, "magnetic_order": "antiferromagnetic"}, "notes_on_the_results": {"notes": ["The anisotropy is not settled, since spin–orbit coupling cants the spins or mixes the levels too strongly for second variation to hold. Second variation gives K = 2.30 MJ/m³, which isn't given as a value. Spin–orbit coupling is added to the collinear state by second variation. In r²SCAN the spin moments within atomic spheres are Mn ±2.57, Ir ±0.47, O1 ±0.06, O2 ±0.11 μB. This calculation leaves out the U, so its moments and gap differ from the ground state's. The magnetic atoms are taken to be those of Mn and Ir. Without spin–orbit coupling, and on a rough k-mesh, the gap is about 0.4 eV. The finest k-mesh has 600 points, with 121 empty bands and a smearing of 0.05 eV.", "The remaining notes are on the crystal's structure and ground state.", "The crystal has moments on Ir, which has no U, and in our tests on such compounds the gap in r²SCAN+U was typically a third of HSE06's."]}, "run_times": {"this_calculation": ["r²SCAN single point with force-theorem magnetic anisotropy, 2 runs (24 atoms, 75 k-points, spin-polarised): 77 s and 4.3 min (600-point k-mesh for the non-self-consistent bands) on 16 vCPUs (Intel Xeon).", "pymatgen, Ewald sums of magnetic dipoles: 1 s on 4 vCPUs (Intel Xeon).", "Together these used 90 vCPU-minutes."]}}